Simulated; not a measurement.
{"formula": "Sr5InS6", "space_group": "C2/m", "property": "orbital make-up of the electronic states", "method": {"name": "r²SCAN+rVV10, with Löwdin's projections of the states", "program": "our DFT code", "known_error": "In our tests on 61 crystals, our DFT code and VASP agreed within 0.05 eV on a centre and 1 point on a share nine times in ten, but another choice of orbitals often changes a share by 10 to 60% of itself, and typically moves a centre by 0.1 eV, or by 0.3 for an early metal's d and 0.7 for a metal's p."}, "notes": ["Our DFT code projects the states on free atoms' orbitals, made orthogonal by Löwdin's method, and our own script averages over energy, so counts and shares are approximate.", "A shell's centre is the mean energy of the middle 80% of its filled states, over all its element's atoms, and its marks are the means around their 10% and 90% points. Its count includes its share of the bonds, so a formally empty shell has one too.", "Energies are from the valence-band top, and states are counted down to −17 eV. A shell may have gaps between its marks, so its centre is a mean and needn't be a level. Weight in a distant band can pull a mark far out, and the centre too.", "The shares of the highest filled and the lowest empty state are means over any states that are degenerate with them. Those within 0.3 eV can differ, since a flatter band nearby can outweigh that state.", "The rest of the states lies in shells that aren't named, such as most elements' outer s, or in no orbital, as between the atoms. Most metals' empty p shells aren't projected on, so their neighbours' counts and shares take in part of that weight.", "The empty d shell of Sr is projected on for the shares, and not for the counts.", "The d shell of Sr is wide enough to take in part of the neighbours' states, so its weight in the filled states can be too high.", "These states are calculated without spin–orbit coupling, which would split In 5p.", "The remaining notes are on the crystal's structure and ground state.", "r²SCAN+rVV10 can choose the wrong magnetic order, or give one to a crystal that really has none."], "caution": "The crystal's structure or ground state is in some doubt; see the notes after the results.", "structure": {"cell": {"a": 7.312, "b": 12.66, "c": 7.31, "beta": 109.43}, "sites": [["Sr", "2a", 0, 0, 0], ["Sr", "4g", 0, 0.3345, 0], ["Sr", "4h", 0, 0.167, 0.5], ["In", "2d", 0, 0.5, 0.5], ["S", "4i", 0.2537, 0, 0.7462], ["S", "8j", 0.2468, 0.336, 0.7476]], "relaxed_in": "r²SCAN+rVV10", "starting_structure": "a calculated one from the Alexandria database"}, "values": {"filled_shells": {"In 5s": {"electrons_per_atom": 1.4, "centre_eV": -4.16, "lower_mark_eV": -7.5, "upper_mark_eV": 0.0}, "In 5p": {"electrons_per_atom": 1.3, "centre_eV": null, "lower_mark_eV": null, "upper_mark_eV": -3.0}, "S 3p": {"electrons_per_atom": 5.3, "centre_eV": -2.81, "lower_mark_eV": -3.9, "upper_mark_eV": -2.1}}, "shares_within_0.3_eV_of_the_valence_band_top_percent": {"In 5s": 45, "S 3p": 36, "Sr 4d": 12, "the rest": 8}, "shares_within_0.3_eV_of_the_conduction_band_bottom_percent": {"In 5s": 48, "S 3p": 31, "Sr 4d": 13, "the rest": 8}, "shares_of_the_highest_filled_state_percent": {"In 5s": 45, "S 3p": 37, "Sr 4d": 11, "the rest": 7}, "shares_of_the_lowest_empty_state_percent": {"In 5s": 47, "S 3p": 31, "Sr 4d": 10, "the rest": 12}}, "ground_state": {"method": "r²SCAN+rVV10", "program": "our DFT code", "energy_above_hull_meV_per_atom": 82, "magnetic_order": "antiferromagnetic"}, "notes_on_the_results": {"notes": ["Part of In 5p lies far down, among the s bands, which pull its lower mark down to −12.5 eV, and can pull its centre too, which comes out at −5.32 eV, so neither is given as a value.", "The remaining notes are on the crystal's structure and ground state.", "In r²SCAN+rVV10, a gap as narrow as this crystal's is often half the real one, or less."]}, "run_times": {"this_property": ["Our DFT code, r²SCAN+rVV10 single point with density of states, 2 runs (24 atoms, 75 k-points, 324-point k-mesh for the density of states, spin-polarised): 1.7 to 1.8 min each on 16 vCPUs (AMD EPYC).", "Of these, the runs added for the analysis of the shells (methods run: r²SCAN+rVV10) used 28 vCPU-minutes.", "Of these, the runs added for the analysis of the band edges (methods run: r²SCAN+rVV10) used 29 vCPU-minutes.", "A calculation may also rest on runs that weren't added for it."]}}